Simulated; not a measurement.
{"formula": "V2CAs", "space_group": "P6_3/mmc", "property": "sound speeds, the Debye temperature, and rough estimates of the thermal conductivity", "method": {"name": "Christoffel's equation for sound, starting from the crystal as relaxed in OFR2", "program": "VASP 6.6.1", "run_in": "OFR2", "by_quantity": ["Debye temperature, longitudinal speed of sound, transverse speed of sound: OFR2, from the elastic constants"], "in_general": "The elastic constants, from strained cells in the ground state's own method, give the speeds and the Debye temperature. Cahill's model gives the conductivity of a glass, and Slack's formula a rough one for the crystal, with no scattering calculated and the anharmonicity guessed from Poisson's ratio. In our test on 51 measured crystals, with r²SCAN's elastic constants, Slack's was typically off by a factor of 2.6, either way. The ground state's own program gives the stresses. Our own scripts fit the elastic constants to them, and apply the published formulas."}, "values": {"longitudinal_sound_speed_of_a_polycrystal_in_km/s": 7.58, "shear_sound_speed_of_a_polycrystal_in_km/s": 4.34, "Debye_mean_of_the_sound_speeds_in_km/s": 4.79, "highest_sound_speed_in_any_direction_in_km/s": 8.02, "lowest_sound_speed_in_any_direction_in_km/s": 3.7, "acoustic_impedance_of_a_polycrystal_in_MRayl": 50.9, "Debye_temperature_from_the_elastic_constants_in_K": 628, "least_lattice_thermal_conductivity_at_300_K_by_Cahill's_model_in_W/(m_K)": 1.36, "lattice_thermal_conductivity_at_300_K_by_Slack's_formula_in_W/(m_K)": null}, "structure": {"cell": {"a": 3.102, "c": 11.222}, "sites": [["V", "4f", "1/3", "2/3", 0.592], ["C", "2a", 0, 0, 0], ["As", "2c", "1/3", "2/3", 0.25]], "relaxed_in": "OFR2", "starting_structure": "a calculated one from the Materials Project"}, "notes_on_the_results": {"notes": ["Sound, from the elastic constants by VASP's OFR2: in a polycrystal 7.58 km/s lengthwise and 4.34 in shear, from a bulk modulus of 217 GPa, a shear modulus of 126 GPa and a density of 6.71 g/cm³. Its acoustic impedance is 50.9 MRayl.", "The three waves' speeds in km/s are 7.20, 5.09 and 4.08 along a; 7.24, 5.09 and 5.09 along c. Over all directions they range from 3.70 to 8.02.", "Debye temperature: 628 K, from a mean speed of 4.79 km/s, which is over the single crystal's directions and weights the slowest waves most.", "Cahill's model gives 1.36 W/(m K) at 300 K for the conductivity that its lattice would have as a glass, which is roughly the least that it could have.", "In OFR2 it is a metal, whose electrons carry and scatter heat, so Slack's estimate is left out."]}, "run_times": {"this_calculation": ["The learned potential PET-OMat, finite-difference Hessian to precondition DFT's relaxation, 4 runs (8 atoms): 13 to 14 s each on 4 vCPUs (AMD EPYC), summing to 54 s.", "VASP, OFR2 relaxation in a fixed cell for the elastic constants, 2 runs (8 atoms, 2,904 k-points, 3 steps): 9.7 to 11 min each on 16 vCPUs (AMD EPYC).", "VASP, OFR2 relaxation in a fixed cell for the elastic constants, 2 runs (8 atoms, 2,904 k-points, 3 steps): 16 to 36 min each on 32 vCPUs.", "Together these used 33 vCPU-hours."]}}